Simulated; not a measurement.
{"formula": "SrNbAsO6", "space_group": "P312", "property": "piezoelectric response", "method": {"name": "r²SCAN, from the Berry phases and stresses of strained cells, the Born charges and the vibrations at Γ, at 0 K", "program": "dft", "known_error": "In our tests of r²SCAN on three crystals like wurtzite, d₃₃ was 2 to 20% from the measured one, and a soft crystal's coefficients, or those whose electrons' and atoms' parts largely cancel, can be much further off."}, "notes": ["The coefficients are the independent ones of one domain, in Voigt's notation, with x along a and y in the plane of a and b. e is for a held strain, and d for a free crystal. Both change sign in the inverted crystal.", "The remaining notes are on the crystal's structure and ground state.", "The gap in r²SCAN is typically 20 to 30% too narrow, by our tests."], "structure": {"cell": {"a": 5.134, "c": 5.333}, "sites": [["Sr", "1a", 0, 0, 0], ["Nb", "1d", "1/3", "2/3", 0.5], ["As", "1f", "2/3", "1/3", 0.5], ["O", "6l", 0.3944, 0.0215, 0.3022]], "relaxed_in": "r²SCAN", "starting_structure": "a calculated one from the Alexandria database"}, "values": {"largest_longitudinal_e_C_per_m2": 0.22, "largest_longitudinal_d_pC_per_N": 3.1, "largest_shear_d_pC_per_N": 8.8, "size_of_hydrostatic_d_pC_per_N": 0.0, "largest_longitudinal_g_mV_m_per_N": 20.8, "largest_thickness_coupling_k2_percent": 0.1, "largest_shear_thickness_coupling_k2_percent": 1.0, "largest_clamped_film_e31f_C_per_m2": 0.44, "largest_harvesting_figure_GPa": 1.3, "e_C_per_m2": {"e14": -0.19, "e22": 0.22}, "d_pC_per_N": {"d14": -7.7, "d22": 3.1}, "elastic_constants_GPa": {"C11": 247, "C12": 129, "C13": 56.9, "C33": 117, "C44": 41.3, "C15": 20.0}}, "ground_state": {"method": "r²SCAN", "program": "dft", "energy_above_hull_meV_per_atom": 71, "magnetic_order": "none"}, "notes_on_the_results": {"notes": ["The longitudinal e is largest in size along the lattice's [1 −1 0], at +0.22 C/m². Of that, −0.11 comes from the electrons with the atoms held, and +0.33 from the atoms' shifts, to which the vibration at 291 cm⁻¹ (63% O and 36% Nb, by kinetic energy) gives +0.67.", "A plate's most nearly longitudinal thickness vibration has a coupling k² of up to 0.1%, with the plate's normal along the lattice's [1 −1 0]. Along it, the static permittivity with the cell held is 16.6, and the stiffness against stretching is 247 GPa. A shear thickness vibration's k² is up to 1.0%, with the normal along (x, y, z) = (0.88, 0.00, 0.48). Its motion is along (x, y, z) = (0.00, 1.00, 0.00), with an e of 0.25 C/m² in size and a stiffness at zero field of 38.4 GPa. The static permittivity along that normal is 18.3.", "In a film that its substrate holds in the plane, the transverse coefficient e₃₁,f, which is the charge on its faces for a stretch in the plane, is up to 0.44 C/m² in size, with the film's normal along the lattice's [1 −1 0]. With that normal, e₃₁,f is −0.44 C/m² for a stretch along (x, y, z) = (0.44, 0.76, 0.47), against +0.06 for one across that. Of the −0.44, +0.06 comes from the electrons with the atoms held, and −0.50 from the atoms' shifts, to which the vibration at 291 cm⁻¹ (63% O and 36% Nb, by kinetic energy) gives −0.65. The harvesting figure e₃₁,f²/ε is up to 1.3 GPa, with the normal along the lattice's [1 −1 0], where the film's relative permittivity is 16.6.", "In size, the largest longitudinal d is 3.1 pC/N, along the lattice's [1 −1 0]. The largest voltage coefficient g of a plate with electrodes on its faces, which is d over the free crystal's permittivity, both along its normal, is 20.8 mV m/N, along the lattice's [1 −1 0]. The largest shear coefficient of any cut is 8.8 pC/N in size, with the field along (x, y, z) = (−0.94, 0.00, 0.33), and the shear in the plane normal to the field. The crystal isn't polar, so an equal pressure on all sides gives no polarisation."]}, "run_times": {"this_property": ["r²SCAN DFPT Γ-point phonons, permittivity and Born charges with their ground state (9 atoms, 150 k-points, further k-points of its own for the field's response): 33 s on 16 vCPUs (Intel Xeon).", "r²SCAN single point with Berry-phase polarisation, 5 runs (9 atoms, 5×5×5 k-mesh): 16 to 27 s each on 4 vCPUs (Intel Xeon), summing to 1.9 min.", "Together these used 16 vCPU-minutes."]}}